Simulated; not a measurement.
{"formula": "La8AgSn2", "space_group": "C2/m", "property": "electric field gradients and quadrupole couplings", "method": {"name": "r²SCAN", "program": "dft", "known_error": "In our tests on 74 crystals, 83 quadrupole couplings of various elements lay typically 10% from the measured ones, and within 25% four times in five, though small ones can be far off."}, "notes": ["The gradients are for atoms at rest. Vzz is the tensor's principal value of largest size. A coupling is the size of eQVzz/h, for the isotope's tabulated quadrupole moment Q (Stone, IAEA, INDC(NDS)-0833, 2021). A site's number counts its element's sites in the structure's order.", "Spin–orbit coupling is left out, which can move the gradients at and beside Sn. In our tests it moved some heavy elements' by next to nothing, and Bi's in Bi₂Se₃ by over half."], "caution": "Some of these results are doubtful; see the notes after them.", "structure": {"cell": {"a": 20.297, "b": 5.347, "c": 7.064, "beta": 106.61}, "sites": [["La", "4i", 0.0909, 0, 0.4692], ["La", "4i", 0.1552, 0, 0.9909], ["La", "4i", 0.2845, 0, 0.6934], ["La", "4i", 0.4866, 0, 0.2175], ["Ag", "2a", 0, 0, 0], ["Sn", "4i", 0.3235, 0, 0.2629]], "relaxed_in": "r²SCAN", "starting_structure": "a calculated one from the Alexandria database"}, "values": {"sites": {"La1": {"Vzz_1e21_V_per_m2": -1.91, "asymmetry": 0.44, "Vzz_axis": "along a", "isotope": "139La", "quadrupole_coupling_size_MHz": 9.51, "highest_NQR_line_MHz": 2.0}, "La2": {"Vzz_1e21_V_per_m2": -13.5, "asymmetry": 0.47, "Vzz_axis": "along a (towards a neighbouring Ag)", "isotope": "139La", "quadrupole_coupling_size_MHz": 67.5, "highest_NQR_line_MHz": 14.1}, "La3": {"Vzz_1e21_V_per_m2": -10.9, "asymmetry": 0.13, "Vzz_axis": "at 31° to its shortest bond (to Sn)", "isotope": "139La", "quadrupole_coupling_size_MHz": 54.4, "highest_NQR_line_MHz": 11.6}, "La4": {"Vzz_1e21_V_per_m2": 10.1, "asymmetry": 0.78, "Vzz_axis": "at 65° to its shortest bond (to Ag)", "isotope": "139La", "quadrupole_coupling_size_MHz": 50.2, "highest_NQR_line_MHz": 10.1}, "Ag": {"Vzz_1e21_V_per_m2": -2.07, "asymmetry": 0.78}, "Sn": {"Vzz_1e21_V_per_m2": 4.54, "asymmetry": 0.46}}}, "ground_state": {"method": "r²SCAN", "program": "dft", "energy_above_hull_meV_per_atom": 42, "magnetic_order": "none"}, "notes_on_the_results": {"notes": ["At Ag and Sn, a coarser mesh of k-points may change the gradient by up to a quarter, or by 0.04 × 10²¹ V/m² where it is small."]}, "run_times": {"this_property": ["r²SCAN single point with electric field gradients, 2 runs (11 atoms): 21 s (243 k-points) and 26 s (576 k-points) on 16 vCPUs (AMD EPYC)."]}}